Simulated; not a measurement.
{"formula": "Hf2TaAu", "space_group": "P4/mmm", "property": "relaxed structure and formation energy", "method": {"name": "r²SCAN", "program": "our DFT code", "known_error": "On alloys and other crystals with few anions or none in our tests, it missed measured formation enthalpies by 0.05 eV per atom and volumes by 1.5% on average. Its competing phases and elements may have used any of our builds. Put on one zero, their energies agreed within 0.13 meV per atom in nine of ten, but about one magnetic run in fifty ended in another state."}, "notes": ["A learned potential took the relaxation's first steps, and DFT finished it. No distortion of lower symmetry was looked for, except any that an order of spins or orbitals brings, so the crystal may be unstable against one.", "The values with spin–orbit coupling rest on a further run, with no atom moved. All the others leave it out. In our tests on six compounds, our DFT code and VASP differed by 0.01 eV per atom on average in the coupling's effect on the formation energy.", "The hull is built from a list of measured and predicted phases of these elements, in the same method. Most of those were relaxed by a learned potential and then loosely by DFT, which in a few left the potential's cell as it was.", "In our tests the cohesive energies of 22 transition metals missed by 0.4 eV per atom on average, and a compound carries its elements' errors in proportion.", "The states at the Fermi level are averaged over about 0.1 eV.", "The formation energy is relative to hcp Hf, bcc Ta and fcc Au.", "Our list of phases has no other structure of this formula, so none was compared."], "caution": "Some of these results are doubtful; see the notes after them.", "structure": {"cell": {"a": 3.31, "c": 7.174}, "sites": [["Hf", "2g", 0, 0, 0.2478], ["Ta", "1c", 0.5, 0.5, 0], ["Au", "1d", 0.5, 0.5, 0.5]], "relaxed_in": "r²SCAN", "before_relaxation": {"source": "a calculated one from the Alexandria database", "space_group": "P4/mmm", "cell": {"a": 3.375, "c": 6.947}, "sites": [["Hf", "2g", 0, 0, 0.2454], ["Ta", "1c", 0.5, 0.5, 0], ["Au", "1d", 0.5, 0.5, 0.5]]}}, "values": {"formation_energy_eV_per_atom": -0.253, "energy_above_hull_meV_per_atom": 95, "cohesive_energy_eV_per_atom": 6.28, "band_gap_eV": 0.0, "states_at_fermi_level_per_eV_per_atom": 0.81, "unenhanced_sommerfeld_coefficient_mJ_per_K2_per_mol_of_atoms": 1.91, "density_g_per_cm3": 15.53, "volume_Å3_per_atom": 19.65, "magnetic_order": "none", "formation_energy_with_spin_orbit_eV_per_atom": -0.269, "band_gap_with_spin_orbit_eV": 0.0, "states_at_fermi_level_with_spin_orbit_per_eV_per_atom": 0.82, "dimensions_of_bonding": 3, "is_polar": false, "nearest_neighbours_Å": {"Hf–Ta": 2.94, "Hf–Au": 2.96}, "neighbours": {"Hf": "4 Ta at 2.94 Å, 4 Au at 2.96 Å and 6 Hf (4 at 3.31, 1 at 3.56 and 1 at 3.62 Å)", "Ta": "8 Hf at 2.94 Å and 4 Ta at 3.31 Å", "Au": "8 Hf at 2.96 Å and 4 Au at 3.31 Å"}, "shortest_distances_of_other_pairs_Å": {"Ta–Au": 3.59}, "lowest_mixture_of_other_formulas": [{"formula": "Hf2Au", "space_group": "I4/mmm", "share_of_atoms": 0.75, "formation_energy_eV_per_atom": -0.461, "structure_is_from": "the Materials Project"}, {"formula": "Ta", "space_group": "P-42_1m", "share_of_atoms": 0.25, "formation_energy_eV_per_atom": -0.01, "lies_below_the_elements_reference": true, "structure_is_from": "the Materials Project"}], "energy_above_that_mixture_meV_per_atom": 95}, "notes_on_the_results": {"notes": ["In a separate calculation of its elastic constants at 0 K, a strain lowered the structure's energy, so it came out mechanically unstable. These values are for it undistorted.", "No lower state came from starting with parallel or opposed spins."]}, "run_times": {"relaxation_and_ground_state": ["The learned potential PET-MAD, first guess at the structure, which DFT may not use (4 atoms): 11 s on 4 vCPUs (AMD EPYC).", "Our DFT code, r²SCAN single point, 17 runs: from 4 s (4 atoms, 384 k-points, light settings) to 15 s (8 atoms, 192 k-points, spin-polarised, light settings) on 4 vCPUs (AMD EPYC), summing to 2.3 min.", "Our DFT code, r²SCAN relaxation (4 atoms, 486 k-points, 12 steps): 13 s on 4 vCPUs (AMD EPYC).", "Our DFT code, r²SCAN relaxation (4 atoms, 2,700 k-points, 10 steps): 25 s on 16 vCPUs (AMD EPYC).", "Our DFT code, r²SCAN single point with band energies (4 atoms, 576 k-points, bands at 270 k-points): 11 s on 4 vCPUs (AMD EPYC).", "Our DFT code, r²SCAN single point with density of states (4 atoms, 1,728 k-points): 9 s on 4 vCPUs (AMD EPYC).", "Our DFT code, r²SCAN+SOC single point with density of states (4 atoms, 1,728 k-points): 46 s on 16 vCPUs (Intel Xeon).", "Together these used 31 vCPU-minutes."]}}